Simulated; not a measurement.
{"title": "Selective deposition: a molecule's loss from a full layer of IMe [1,3-dimethylimidazol-2-ylidene] on bare Cu(111), by H₂O [water]", "notation": "A star marks what is bound to the surface. Where an atom or a bond is called the face's, it may be the layer's.", "scope": "Only a few sorts of loss were searched, and “the by-product” is whatever leaves the layer. The co-reactant has to react within the layer. Any that splits elsewhere on the metal and diffuses in is left out. No other isomer of what leaves was searched.", "series": [{"series": "Selective deposition: a molecule's loss from a layer of IMe [1,3-dimethylimidazol-2-ylidene] on each surface, by H₂O [water]", "what_changes": "the surface"}, {"series": "Selective deposition: a molecule's loss from a layer of each inhibitor on bare Cu(111), by H₂O [water]", "what_changes": "the inhibitor"}, {"series": "Selective deposition: a molecule's loss from a layer of IMe [1,3-dimethylimidazol-2-ylidene] on bare Cu(111), by each co-reactant", "what_changes": "the co-reactant"}], "method": {"slab": "The slab was cut from the bulk crystal, with 4 atomic layers. The lowest 2 are held at the bulk's places. Its pattern was then repeated in a wider cell. It carries a layer of C₅H₇N₂ from IMe, held by C–Cu bonds (IMe → C₅H₇N₂* + ½ H₂), with 5 in the cell, or 3.4 per nm². Learned potentials proposed that packing, and it's full by our own criterion. For each sort of loss up to three molecules were tried, from the half that the potential finds better held (or the nearest pairs, for a disulfide), and the easiest is given. A weaker one may go sooner, and the last ones later. For this record DFT relaxed all but the 54 held atoms of the slab's 178 (Cu₁₀₈C₂₅H₃₅N₁₀), in a periodic cell of 13.08 by 13.08 Å at 120° (1.48 nm²) that is 27.5 Å high.", "dft": "Plane-wave PAW DFT, with a cutoff of 540 eV (around which the plane waves fade out), a 2×2 mesh of k-points shifted from Γ by 0.5 and 0.5 of a step, Gaussian smearing of 0.2 eV and a dipole correction. Each gas is one molecule in a box, at the same cutoff. Structures were converged on r²SCAN+rVV10's own forces, to 0.03 eV/Å unless a doubt says otherwise, by our optimiser, in which a learned potential only chooses the next point. Each energy is then a single point with a search for lower electronic states, magnetic ones included. The values in optB88-vdW, rev-vdW-DF2 and RPBE are such single points on r²SCAN+rVV10's structures, and not those methods' own minima or saddles. RPBE has no dispersion term, so can put a state that dispersion binds, as it does a large adsorbed molecule, far too high.", "search_for_poses": "The bound state is the lowest unreacted one that the searches for reactions met, so only places near the reacting sites were tried.", "search_for_reactions": "The sorts of reaction were chosen by rule, from the molecule's groups and the face's sites. Each was searched with the potential PET-MAD (PET-MAD-S 1.6, learned from r²SCAN without spin), with D3(BJ) added, from many docked starts at a few sites of each kind, by climbing from half-made bonds and by driving them. DFT followed the likeliest paths of the likeliest sorts, going by their tops and by how firmly their products are held. A product is its own path's, and a lower one may lie at another site. A saddle has a negative curvature in DFT, and was followed down on both sides. No barrier was searched for between the gas, the bound state and a path's own start. A lower path, or another reaction altogether, may exist.", "warnings": "The optimiser's points go through the program's interface for dynamics, which can warn of a trajectory's energy whenever the search jumps to an unrelated structure. A real change of electronic state at a given structure shows against its single point, and is then listed as a doubt.", "states": "All of these are r²SCAN+rVV10's, unless a key names another method. An atom's number is its place in the cell, and a bonded neighbour is any atom within about 1.3 times the sum of the covalent radii, which at a saddle can be a mere contact. Energies count from the surface before the step, with any arriving gas far away. An imaginary wavenumber is from DFT's curvature along a direction that the optimiser's model gave, so its size is a lower limit. Where a molecule has no bound empty level, its LUMO is a state of its box. The dipole is the whole cell's, and is positive where its positive end is on top. Lists of vibrations hold the other atoms still, and so can give a smaller imaginary one. Positions are those of the molecule and the atoms that hold it, with the vacuum along +z."}, "known_errors": ["This method's transition states missed our check against measurements: r²SCAN+rVV10 put 18 of 19, mostly of small molecules on silicon and metals, lower against the gas than experiments do, and was off by 0.38 eV on average (76% of their mean size, or 3.7 decades in a rate at 250 °C), and rev-vdW-DF2 by 0.30 eV (59%). A second check judged r²SCAN+rVV10's mean errors by pass marks that we fixed beforehand. Its measurements are mostly of small molecules, and its desorptions mostly of weakly bound ones, near 200 K. The 55 free-energy barriers to desorption from metals were 22% off, mostly too high, which passes, but is no better than guessing one value for all (rev-vdW-DF2 was 30% off, mostly too low, and misses). Without Au and Ag r²SCAN+rVV10's error is 32%, which would miss. The 31 on bare oxides and graphite were 18% off, which passes (rev-vdW-DF2 was 29% off, and misses). The 20 prefactors of desorption were 1.5 decades off, mostly too high, which only just passes, but is no better than guessing one value for all. The 16 free-energy barriers to a first reaction on metals were 26% off, mostly too low, which misses (rev-vdW-DF2 was 26% off, mostly too low, and misses). The 14 free-energy barriers to a layer's decomposition on metals were 51% off, mostly too high, which misses, and is no better than guessing one value for all (rev-vdW-DF2 was 50% off, and misses). The worst was four times too high, in a perfect layer that left its fragments no free site, and 3 more layers gave no value. The 10 chances that a precursor reacts at a collision were 4.2 decades off, too high in 8, which misses, and is no better than guessing one value for all (rev-vdW-DF2 was 4.0 decades off, too high in 8, and misses). About half of those references are our estimates from the dose that saturates a face, whereas the calculation is for its best site. The 12 chances that H₂ or CH₄ reacts at a collision with a metal were 1.6 decades off, too high in 12, which passes (rev-vdW-DF2 was 1.0 decades off, too high in 10, and passes). The 43 full layers' densities were 27% off, which misses. On metals the outcome was right for 42 of 43 molecules that react on heating, and 18 of 27 that leave whole, which misses. Another 5 of its slowest cases hadn't ended. No rate was checked for a precursor of Mo, Ru or Hf, on a native oxide, or for any precursor on a layer.", "Outside the rates, energies are electronic ones, extrapolated to no smearing, with no zero-point, thermal or entropy terms and no spin–orbit coupling. They hold for this slab and coverage, and the slab's size wasn't varied for this case.", "The layer is one small, perfect patch, and its neighbours' rearranging adds noise to every energy. A molecule beside a gap, a step or an earlier loss may go much sooner. One that has made further bonds to the face or to its neighbours, which this layer leaves out, may go much later.", "These are calculated steps on ideal slabs, and no forecast of whether or where a film grows, even where the methods agree. A rule that we built on such steps called 22 of 50 published cases of selective deposition rightly (44%), where always saying “no selectivity” gets 25."], "doubts": ["Some of these results are doubtful; see the notes after them."], "binding": {"value": {"quantity": "adsorption energy, which is negative where it binds. With its sign turned it's the barrier to desorption, if none lies in the way of adsorption", "eV": {"r²SCAN+rVV10": -0.48, "optB88-vdW": -0.47, "rev-vdW-DF2": -0.42, "RPBE": -0.03}, "agreement": "The slab's 3 methods with dispersion agree on the sign, and span 0.06 eV, or 12% of r²SCAN+rVV10's value."}, "held_by": "no bond or hydrogen bond, going by distances", "shortest_distances_Å": {"its H to the face's H": 1.87}, "states": {"the surface alone": {"bonded_neighbours_Å": {"C112": "H119 1.08, C111 1.36, N113 1.38", "H159": "C151 1.09"}, "bader_charges_e": {"C112": 0.39, "H159": -0.01}, "work_function_eV": 1.78, "dipole_e_Å": 2.6}, "the free molecule": {"bonded_neighbours_Å": {"O179": "H180 0.96, H181 0.96", "H180": "O179 0.96", "H181": "O179 0.96"}, "bader_charges_e": {"O179": -1.13, "H180": 0.57, "H181": 0.57}, "homo_lumo_gap_eV": {"r²SCAN+rVV10": 7.22}}, "the bound molecule": {"bonded_neighbours_Å": {"C112": "H119 1.08, C111 1.36, N113 1.38", "H159": "C151 1.09", "O179": "H181 0.97, H180 0.97", "H180": "O179 0.97", "H181": "O179 0.97"}, "bader_charges_e": {"C112": 0.37, "H159": -0.02, "O179": -1.18, "H180": 0.57, "H181": 0.57, "sum over the atoms from the gas": -0.04}, "work_function_eV": 2.05, "dipole_e_Å": 2.38}}, "vibrations": {"method": "r²SCAN+rVV10, harmonic, with imaginary wavenumbers written as negative", "moving_atoms": "H2O", "zero_point_energy_less_the_reactants_eV": 0.06, "wavenumbers_per_cm": [3756, 3678, 1635, 398, 352, 293, 119, 94, 72]}, "positions_Å": "C111 5.05 5.06 16.21; C112 4.37 3.92 16.52; N113 4.24 3.21 15.35; H119 3.96 3.57 17.45; C151 6.76 0.26 14.13; H159 7.62 0.78 14.54; O179 7.11 2.27 16.84; H180 7.08 1.87 15.96; H181 6.49 3.01 16.78"}, "reactions": [{"sort": "the group's replacement by the co-reactant", "equation": "C₅H₇N₂* + H₂O → IMe + OH*", "reacting_bonds": {"where_the_path's_search_began": "at a Cu atom bonded to nine Cu, for the first molecule that was tried", "bonds_to_form": ["H180–C109"], "bonds_to_break": ["O179–H180"], "pairs_that_the_search_drew_together": ["O179–Cu108"], "bonds_free_to_break_or_stay": ["C109–Cu89", "C109–Cu107", "C115–Cu88"]}, "outcome": "One saddle was found on the path.", "values": [{"quantity": "barrier, from the bound molecule to the highest saddle", "eV": {"r²SCAN+rVV10": 0.8, "optB88-vdW": 0.91, "rev-vdW-DF2": 0.9, "RPBE": 1.38}, "agreement": "The slab's 3 methods with dispersion span 0.11 eV, or 14% of r²SCAN+rVV10's value."}, {"quantity": "energy of the highest saddle, from the reactants apart", "eV": {"r²SCAN+rVV10": 0.32, "optB88-vdW": 0.43, "rev-vdW-DF2": 0.48, "RPBE": 1.35}, "agreement": "The slab's 3 methods with dispersion agree on the sign, and span 0.16 eV, or 50% of r²SCAN+rVV10's value. RPBE, without dispersion, has the same sign as r²SCAN+rVV10."}, {"quantity": "reaction energy with all the products on the surface, from the reactants apart", "eV": {"r²SCAN+rVV10": -0.56, "optB88-vdW": -0.52, "rev-vdW-DF2": -0.38, "RPBE": 0.33}, "agreement": "The slab's 3 methods with dispersion agree on the sign, and span 0.18 eV, or 32% of r²SCAN+rVV10's value. RPBE, without dispersion, has the opposite sign to r²SCAN+rVV10."}, {"quantity": "reaction energy with the by-product in the gas, from the reactants apart", "eV": {"r²SCAN+rVV10": 0.61, "optB88-vdW": 0.54, "rev-vdW-DF2": 0.49, "RPBE": -0.81}, "agreement": "The slab's 3 methods with dispersion agree on the sign, and span 0.12 eV, or 20% of r²SCAN+rVV10's value. RPBE, without dispersion, has the opposite sign to r²SCAN+rVV10."}, {"quantity": "desorption energy of the by-product, which includes the surface's relaxation afterwards, with no barrier searched for", "eV": {"r²SCAN+rVV10": 1.16, "optB88-vdW": 1.05, "rev-vdW-DF2": 0.88, "RPBE": -1.14}, "agreement": "The slab's 3 methods with dispersion agree on the sign, and span 0.28 eV, or 24% of r²SCAN+rVV10's value. RPBE, without dispersion, has the opposite sign to r²SCAN+rVV10."}], "states": [{"state": "the path's start", "is": "a minimum", "energy_eV": -0.31, "lengths_Å": {"H180–C109": 3.01, "O179–H180": 0.98, "O179–Cu108": 3.27, "C109–Cu89": 1.98, "C109–Cu107": 3.56, "C115–Cu88": 1.96}}, {"state": "the saddle", "is": "a saddle", "energy_eV": 0.32, "lengths_Å": {"H180–C109": 1.45, "O179–H180": 1.18, "O179–Cu108": 2.06, "C109–Cu89": 2.33, "C109–Cu107": 3.6, "C115–Cu88": 1.97}, "angles_deg": {"O179–H180–C109": 166, "Cu89–C109–H180": 73, "Cu107–C109–H180": 49}, "imaginary_wavenumber_per_cm": 1000, "bonded_neighbours_Å": {"Cu88": "C115 1.97, 9 Cu at 2.50 to 2.71", "Cu89": "C109 2.33, 9 Cu at 2.53 to 2.61", "Cu107": "9 Cu at 2.42 to 2.56", "Cu108": "O179 2.06, 9 Cu at 2.47 to 2.66", "C109": "H117 1.09, H116 1.10, N110 1.44, Cu89 2.33", "C115": "N110 1.36, N113 1.37, Cu88 1.97", "O179": "H181 0.97, H180 1.18, Cu108 2.06", "H180": "O179 1.18"}, "bader_charges_e": {"Cu88": 0.16, "Cu89": 0.11, "Cu107": -0.01, "Cu108": 0.18, "C109": 0.07, "C115": 0.78, "O179": -1.18, "H180": 0.49}, "work_function_eV": 1.82, "dipole_e_Å": 2.56}, {"state": "the path's end", "is": "a minimum", "energy_eV": -0.56, "lengths_Å": {"H180–C109": 1.09, "O179–H180": 2.02, "O179–Cu108": 2.02, "C109–Cu89": 3.05, "C109–Cu107": 3.61, "C115–Cu88": 2.0}, "bonded_neighbours_Å": {"Cu88": "C115 2.00, Cu107 2.53, Cu92 2.53, Cu87 2.54, Cu85 2.55, Cu93 2.56, Cu89 2.61", "Cu89": "9 Cu at 2.44 to 2.61", "Cu107": "9 Cu at 2.40 to 2.60", "Cu108": "O179 2.02, 9 Cu at 2.42 to 2.59", "C109": "H117 1.09, H180 1.09, H116 1.10, N110 1.44", "C115": "N110 1.37, N113 1.37, Cu88 2.00", "O179": "H181 0.96, Cu108 2.02, Cu106 2.04", "H180": "C109 1.09"}, "bader_charges_e": {"Cu88": 0.18, "Cu89": -0.04, "Cu107": 0.04, "Cu108": 0.18, "C109": 0.35, "C115": 0.78, "O179": -1.18, "H180": 0.12}, "work_function_eV": 1.71, "dipole_e_Å": 2.66, "other_bonds_since_the_reactants": "Cu106–O179 formed"}, {"state": "the surface after the step", "is": "a minimum", "lengths_Å": {"O179–Cu108": 2.01}, "bonded_neighbours_Å": {"Cu88": "9 Cu at 2.48 to 2.52", "Cu89": "9 Cu at 2.44 to 2.56", "Cu107": "O179 2.04, 9 Cu at 2.49 to 2.60", "Cu108": "O179 2.01, 9 Cu at 2.47 to 2.59", "O179": "H181 0.97, Cu108 2.01, Cu107 2.04"}, "bader_charges_e": {"Cu88": -0.06, "Cu89": -0.03, "Cu107": 0.18, "Cu108": 0.21, "O179": -1.17}, "work_function_eV": 2.15, "dipole_e_Å": 2.3, "other_bonds_since_the_reactants": "Cu107–O179 formed"}, {"state": "the leaving gas", "is": "a molecule of C₅H₈N₂", "lengths_Å": {"H180–C109": 1.09}, "bonded_neighbours_Å": {"C109": "H180 1.09, H117 1.09, H116 1.09, N110 1.45", "C115": "N110 1.36, N113 1.36", "H180": "C109 1.09"}, "bader_charges_e": {"C109": 0.41, "C115": 0.79, "H180": 0.05}, "homo_lumo_gap_eV": {"r²SCAN+rVV10": 4.92}}], "vibrations_at_its_top": {"method": "r²SCAN+rVV10, harmonic, with imaginary wavenumbers written as negative", "moving_atoms": "C5H9N2O", "zero_point_energy_less_the_reactants_eV": -0.01, "wavenumbers_per_cm": [3758, 3266, 3244, 3101, 3048, 3043, 2983, 2875, 1610, 1584, 1475, 1467, 1454, 1442, 1411, 1388, 1358, 1333, 1295, 1236, 1155, 1135, 1127, 1107, 1073, 1046, 1023, 796, 791, 716, 697, 693, 649, 636, 622, 548, 500, 450, 377, 295, 270, 253, 226, 193, 162, 156, 132, 126, 89, 47, -1001]}, "positions_Å": {"the saddle": "Cu88 5.04 3.71 12.41; Cu89 7.26 5.04 12.24; Cu107 5.04 6.24 12.07; Cu108 7.22 7.56 12.19; C109 7.24 4.88 14.57; N110 6.16 4.10 15.11; C111 6.04 3.79 16.45; C112 4.97 2.97 16.57; N113 4.46 2.80 15.31; C114 3.36 1.91 15.04; C115 5.18 3.50 14.37; H116 7.94 4.18 14.08; H117 7.79 5.27 15.43; H118 6.72 4.18 17.18; H119 4.52 2.51 17.43; H120 2.72 1.86 15.92; H121 2.78 2.30 14.20; H122 3.70 0.91 14.76; O179 6.81 7.43 14.21; H180 6.93 6.25 14.23; H181 7.62 7.74 14.62", "the surface after the step": "Cu88 5.08 3.74 12.12; Cu89 7.27 4.97 12.07; Cu107 5.07 6.24 12.24; Cu108 7.26 7.53 12.20; O179 6.12 7.05 13.79; H181 6.56 6.35 14.28"}}], "rates": {"about": "Rates are by transition-state theory, from each named method's energies on r²SCAN+rVV10's structures, with a value for each temperature. The spread is the range of the methods' logarithms. rev-vdW-DF2 and optB88-vdW are close kin, so their agreement shows little. Gases are ideal, with their translation, rigid rotation, symmetry number and spin. Calculated vibrations are r²SCAN+rVV10's harmonic ones, of the whole molecule and of the surface's light atoms that it engages. A small imaginary one counts as real, and any under 50 cm⁻¹ is raised to that. Every site is taken to cover 0.2 nm², to match the calculated one, to ignore its neighbours and to trap each molecule that strikes it while it's empty. Desorption follows from that by detailed balance. “At once” marks a constant over kT/h, about 10¹³ s⁻¹, where this theory fails and no spread is given. A reaction's rate is how fast an unreacted site is converted for good, if that were its only reaction. A layer's group that leaves as a molecule counts as lost only once it's in the gas. The rate includes the wait for a molecule, so it can't exceed the collisions, and methods that all reach that limit may still differ on the barrier. Tunnelling, other conformers and a weakly bound molecule's free gliding are left out, so the spread isn't the whole error. These are single steps on an ideal face, and not rates of growth.", "celsius": [150, 250, 350, 450], "gas_pressure_Pa": 10, "log10_collisions_with_a_site_per_second": [4.8, 4.7, 4.7, 4.7], "the_whole_molecule": {"vibrations": "calculated", "entropy_of_adsorption_J_per_mol_K_at_250_C_and_1_bar": -121, "desorption": {"log10_prefactor_per_second_at_250_C": 14.8, "arrhenius_activation_energy_eV_at_250_C": {"r²SCAN+rVV10": 0.38, "rev-vdW-DF2": 0.31, "optB88-vdW": 0.37}, "log10_rate_constant_per_second": {"r²SCAN+rVV10": [10.3, 11.2, 11.8, 12.2], "rev-vdW-DF2": [11.1, 11.9, 12.3, 12.6], "optB88-vdW": [10.4, 11.3, 11.9, 12.2], "spread": [0.8, 0.7, 0.5, 0.4]}}, "log10_share_of_sites_taken_if_it_did_not_react": {"r²SCAN+rVV10": [-5.6, -6.5, -7.1, -7.5], "rev-vdW-DF2": [-6.4, -7.1, -7.6, -8.0], "optB88-vdW": [-5.7, -6.6, -7.2, -7.6], "spread": [0.8, 0.6, 0.5, 0.5]}}, "reactions": [{"equation": "C₅H₇N₂* + H₂O → IMe + OH*", "vibrations": "calculated", "over_its_transition_state_from_the_bound_molecule": {"log10_prefactor_per_second_at_250_C": 11.0, "arrhenius_activation_energy_eV_at_250_C": {"r²SCAN+rVV10": 0.69, "rev-vdW-DF2": 0.78, "optB88-vdW": 0.79}, "log10_rate_constant_per_second": {"r²SCAN+rVV10": [2.7, 4.3, 5.4, 6.1], "rev-vdW-DF2": [1.6, 3.4, 4.6, 5.5], "optB88-vdW": [1.5, 3.3, 4.5, 5.4], "spread": [1.2, 1.0, 0.9, 0.7]}}, "log10_reverse_rate_constant_per_second": {"r²SCAN+rVV10": [3.6, 5.3, 6.4, 7.3], "rev-vdW-DF2": [3.7, 5.4, 6.5, 7.4], "optB88-vdW": [2.7, 4.5, 5.8, 6.8], "spread": [1.0, 0.9, 0.7, 0.6]}, "desorption_of_its_by_product": {"log10_prefactor_per_second_at_250_C": 18.6, "arrhenius_activation_energy_eV_at_250_C": {"r²SCAN+rVV10": 1.06, "rev-vdW-DF2": 0.77, "optB88-vdW": 0.95}, "log10_rate_constant_per_second": {"r²SCAN+rVV10": [6.0, 8.4, 10.0, 11.2], "rev-vdW-DF2": [9.3, 11.1, 12.3, 13.2], "optB88-vdW": [7.2, 9.4, 10.9, 11.9], "spread": [3.3, 2.7, 2.3, 2.0]}}, "log10_chance_that_a_colliding_molecule_reacts_before_it_leaves": {"r²SCAN+rVV10": [-7.6, -6.9, -6.4, -6.0], "rev-vdW-DF2": [-9.5, -8.5, -7.7, -7.1], "optB88-vdW": [-8.9, -8.0, -7.3, -6.8], "spread": [1.9, 1.6, 1.3, 1.1]}, "log10_rate_per_site_per_second": {"r²SCAN+rVV10": [-2.8, -2.2, -1.7, -1.4], "rev-vdW-DF2": [-4.7, -3.7, -3.0, -2.5], "optB88-vdW": [-4.1, -3.2, -2.6, -2.1], "spread": [1.9, 1.5, 1.3, 1.1]}}]}, "notes_on_the_results": {"doubts": ["The layer is crowded, in that its weakest molecule gains 0.6 eV less than a lone one in r²SCAN+rVV10. Any one molecule's loss can relieve that, so a fast loss may only thin the layer."]}, "run_times": ["r²SCAN+rVV10 relaxation, with the learned potential PET-MAD choosing the steps, 5 runs (166 to 181 atoms): 365 to 2,508 s each on 16 vCPUs (AMD EPYC, Intel Xeon).", "r²SCAN+rVV10 single point, with a search for lower electronic states, 8 runs (166 to 181 atoms): 1,635 to 4,623 s each on 16 vCPUs (AMD EPYC, Intel Xeon).", "r²SCAN+rVV10 relaxation of a molecule in the DFT code, with the learned potential PET-MAD choosing the steps, 2 runs (3 to 15 atoms): 14 to 113 s each on 8 vCPUs (AMD EPYC, Intel Xeon).", "r²SCAN+rVV10 single point of a molecule in the DFT code, with a search for lower electronic states, 2 runs (3 to 15 atoms): 15 to 42 s each on 8 vCPUs (AMD EPYC, Intel Xeon).", "search for the step's paths with the learned potential PET-MAD and D3(BJ) (181 atoms): 3,429 s on 32 vCPUs (AMD EPYC).", "r²SCAN+rVV10 search for saddles and their ends in the DFT code, with the learned potential PET-MAD choosing the steps (181 atoms): 6,840 s on 16 vCPUs (Intel Xeon).", "anneals by molecular dynamics, and relaxations with a learned potential, and not DFT (166 atoms): 57 s on one shared H100.", "rev-vdW-DF2 single point of a molecule in the DFT code, with a search for lower electronic states, 2 runs (3 to 15 atoms): 9 to 98 s each on 8 vCPUs (AMD EPYC, Intel Xeon).", "optB88-vdW single point of a molecule in the DFT code, with a search for lower electronic states, 2 runs (3 to 15 atoms): 16 to 89 s each on 8 vCPUs (AMD EPYC, Intel Xeon).", "RPBE single point of a molecule in the DFT code, with a search for lower electronic states, 2 runs (3 to 15 atoms): 6 to 63 s each on 8 vCPUs (AMD EPYC, Intel Xeon).", "rev-vdW-DF2 single point, with a search for lower electronic states (178 atoms): 546 s on 16 vCPUs (AMD EPYC).", "optB88-vdW single point, with a search for lower electronic states (178 atoms): 837 s on 16 vCPUs (Intel Xeon).", "RPBE single point, with a search for lower electronic states (178 atoms): 866 s on 16 vCPUs (Intel Xeon).", "rev-vdW-DF2 single points on 4 structures in the DFT code, with a search for lower electronic states (181 atoms): 3,224 s on 16 vCPUs (Intel Xeon).", "optB88-vdW single points on 4 structures in the DFT code, with a search for lower electronic states (181 atoms): 4,536 s on 16 vCPUs (Intel Xeon).", "RPBE single points on 4 structures in the DFT code, with a search for lower electronic states (181 atoms): 6,448 s on 16 vCPUs (Intel Xeon).", "r²SCAN+rVV10 force constants by finite differences in the DFT code, 9 runs (166 to 181 atoms): 949 to 13,387 s each on 16 vCPUs (AMD EPYC, Intel Xeon).", "r²SCAN+rVV10 force constants by finite differences in the DFT code, 2 runs (3 to 15 atoms): 57 to 1,354 s each on 8 vCPUs (AMD EPYC, Intel Xeon)."]}